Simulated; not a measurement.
{"formula": "NbRh3", "space_group": "Pm-3m", "property": "the elastic constants, and the bulk, shear and Young's moduli", "method": {"name": "small strains, starting from the crystal as relaxed in revTPSS", "program": "VASP 6.6.1", "run_in": "revTPSS", "as_run": ["VASP strained the relaxed crystal, in revTPSS."], "in_general": "The cell is strained slightly along each independent direction, its atoms are relaxed, and the elastic constants are read from the stresses, in the ground state's own method and magnetic order. The moduli are Hill's means for a dense polycrystal at 0 K. They say how a perfect crystal gives at first, and nothing of when it yields or breaks. Our DFT code, VASP or ABINIT gives the forces and stresses, and our own scripts fit the constants to them. Outside our DFT code they also relax the atoms, and they correct VASP's stress for its cutoff."}, "notes": ["VASP strained the relaxed crystal, in revTPSS."], "values": {"bulk_modulus_in_GPa": 284, "shear_modulus_in_GPa": 168, "Young's_modulus_in_GPa": 421}, "structure": {"cell": {"a": 3.851}, "sites": [["Nb", "1a", 0, 0, 0], ["Rh", "3c", 0, 0.5, 0.5]], "relaxed_in": "revTPSS", "starting_structure": "a measured one from the Crystallography Open Database"}, "notes_on_the_results": {"notes": ["Elastic constants in GPa (atoms relaxed under strains of about 2%): C₁₁ = 448, C₁₂ = 202, C₄₄ = 207.", "A polycrystal, by Hill's mean: bulk modulus 284 GPa, shear modulus 168 GPa, Young's modulus 421 GPa, Poisson's ratio 0.25."]}, "run_times": {"this_calculation": ["The learned potential PET-OMat, finite-difference Hessian to precondition DFT's relaxation, 2 runs (4 atoms): 1 s each on 4 vCPUs (AMD EPYC).", "VASP, revTPSS relaxation in a fixed cell for the elastic constants, 2 runs (4 atoms, 19×19×19 k-mesh, 1 step): 5.4 to 7.6 min each on 32 vCPUs (AMD EPYC).", "Together these used 6.9 vCPU-hours."]}}